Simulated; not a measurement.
{"formula": "Hf4C2SbS", "space_group": "P-6m2", "property": "electric field gradients and quadrupole couplings", "method": {"name": "r²SCAN", "program": "dft", "known_error": "In our tests on 74 crystals, 83 quadrupole couplings of various elements lay typically 10% from the measured ones, and within 25% four times in five, though small ones can be far off."}, "notes": ["The gradients are for atoms at rest. Vzz is the tensor's principal value of largest size. A coupling is the size of eQVzz/h, for the isotope's tabulated quadrupole moment Q (Stone, IAEA, INDC(NDS)-0833, 2021). A site's number counts its element's sites in the structure's order.", "Spin–orbit coupling is left out, which can move the gradients at and beside Hf and Sb. In our tests it moved some heavy elements' by next to nothing, and Bi's in Bi₂Se₃ by over half."], "caution": "Some of these results are doubtful; see the notes after them.", "values": {"sites": {"Hf1": {"Vzz_1e21_V_per_m2": 3.76, "asymmetry": 0.0, "isotope": "177Hf", "quadrupole_coupling_size_MHz": 306, "highest_NQR_line_MHz": 65.6}, "Hf2": {"Vzz_1e21_V_per_m2": 6.58, "asymmetry": 0.0, "isotope": "177Hf", "quadrupole_coupling_size_MHz": 537, "highest_NQR_line_MHz": 115}, "C": {"Vzz_1e21_V_per_m2": 0.27, "asymmetry": 0.0}, "Sb": {"Vzz_1e21_V_per_m2": -14.7, "asymmetry": 0.0, "Vzz_axis": "along c", "isotope": "121Sb", "quadrupole_coupling_size_MHz": 193, "highest_NQR_line_MHz": 58.0}, "S": {"Vzz_1e21_V_per_m2": 2.73, "asymmetry": 0.0, "isotope": "33S", "quadrupole_coupling_size_MHz": 4.58, "highest_NQR_line_MHz": 2.29}}}, "structure": {"cell": {"a": 3.398, "c": 12.864}, "sites": [["Hf", "2g", 0, 0, 0.3598], ["Hf", "2h", "1/3", "2/3", 0.1735], ["C", "2i", "2/3", "1/3", 0.2676], ["Sb", "1a", 0, 0, 0], ["S", "1d", "1/3", "2/3", 0.5]], "relaxed_in": "r²SCAN", "starting_structure": "a calculated one from the Open Quantum Materials Database"}, "ground_state": {"method": "r²SCAN", "program": "dft", "energy_above_hull_meV_per_atom": 20, "magnetic_order": "none"}, "notes_on_the_results": {"notes": ["By Löwdin's projections, Sb's p orbital along the axis of Vzz holds 1.30 electrons, and the two across it 1.14 each on average. These counts move charge from anions to cations, so they compare only between sites with like neighbours, and to about 0.03 electron. In our tests an imbalance of under 0.2 electron followed the gradient poorly.", "At Hf1, Hf2, C and S, a coarser mesh of k-points may change the gradient by up to a quarter, or by 0.04 × 10²¹ V/m² where it is small."]}, "run_times": {"this_property": ["r²SCAN single point with electric field gradients (8 atoms, 4,032 k-points): 27 s on 16 vCPUs (AMD EPYC).", "r²SCAN single point with electric field gradients (8 atoms, 1,805 k-points): 40 s on 4 vCPUs (AMD EPYC).", "r²SCAN single point (8 atoms, 900 k-points): 27 s on 4 vCPUs (AMD EPYC).", "Together these used 12 vCPU-minutes."]}}